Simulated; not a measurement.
{"material": "amorphous SiO₂/largely crystalline HfO₂ with an oxide layer of 75% Al and 25% Lu", "family": "dipole layers between amorphous silica and largely crystalline hafnia", "design": {"dopant": "Al", "codopant": "Lu", "share": 25}, "added_cations_1e14_per_cm2": {"Al": 5.44, "Lu": 1.81}, "method": "Learned potentials made this structure. NEP89 quenched the two films, and PET-MAD relaxed them, and then, with every mass set to 25 u, melted the middle of the stack at 5000 K, held it at 3200 K for 4.5 ps, cooled it to 1400 K in 9 ps and then to 100 K, and relaxed it. r²SCAN at 500 eV (PAW, Γ point, dipole correction) then relaxed it for up to 12 steps, towards 0.12 eV/Å. Atoms tagged 0 stayed where the potentials put them, and those tagged 2 moved as one body. The undoped stacks' and crystalline oxides' values were calculated beforehand in the DFT code, with the same PAW files. A threshold shift is the vacuum step of a blank, which is the same stack with a layer of HfO₂, less this stack's.", "check_against_measurements": "This method missed its check: for six elements, differences between mean shifts were 0.32 V off, where 0.25 was allowed and predicting no change gives 0.44. That supports a large change's direction, and not its size. The other quantities are unchecked. Measured with Al alone, in other stacks: +40 mV for each 10¹⁴/cm² (Suarez-Segovia et al., IEEE Electron Device Letters), and +0.12 V for 0.56 nm of its oxide (Zheng et al., IEEE Transactions on Electron Devices, 2022). No measured shift was compared for Lu.", "limits": "There is no silicon channel, gate metal or fixed charge, and the layer was put at the interface by hand. The potentials have no explicit long-range electrostatics. PET-MAD's energies favour large dipoles more than r²SCAN's do, so it probably exaggerates differences between layers. The slab's free faces can set its gap. The melt's height is fixed by an assumed volume for each oxide, which the added thickness mostly repeats.", "note": "This is one small glass. Its step scatters from glass to glass by 0.6 to 1.2 V, depending on the layer, so only the mean of many is a prediction. A state's shares are as the DFT code divides it among the atoms, and another division would give other shares.", "zero_of_the_shifts": "The blank only adds HfO₂ to HfO₂, which should shift nothing, yet its vacuum step lies 0.26 ± 0.05 V from that of the stack with no layer, for an unknown cause. So the zero of these shifts is unsure by about that much, and those from the blank were mostly more negative than the measured ones. This layer's mean shift is negative from the blank and positive from the stack with no layer, so the calculation doesn't show which way it moves a threshold.", "threshold_shift_of_all_cells_V": {"mean": -0.041, "standard_error": 0.077, "cells": 127, "mean_from_the_stack_with_no_layer": 0.223}, "r2SCAN": {"vacuum_step_hafnia_less_silica_eV": -2.47, "slab_gap_eV": 3.639, "highest_filled_state_shares": {"Si": 0.02, "O": 0.96, "Hf": 0.0, "Lu": 0.0, "Al": 0.02}, "lowest_empty_state_shares": {"Si": 0.0, "O": 0.4, "Hf": 0.6, "Lu": 0.0, "Al": 0.0}, "threshold_shift_V": 0.557, "largest_force_left_eV_per_angstrom": 0.112, "dopants": {"Al": {"effective_coordination_number": 4.0, "oxygen_bond_angstrom": 1.771, "share_of_its_oxygens_on_Si": 0.4, "share_of_its_oxygens_on_Hf": 0.6}, "Lu": {"effective_coordination_number": 4.75, "oxygen_bond_angstrom": 2.18, "share_of_its_oxygens_on_Si": 0.5, "share_of_its_oxygens_on_Hf": 0.62}}, "Si_O_Si_bridges": 41, "oxygens_on_one_Si": 14, "O_O_bonds": 0}, "structure_from_the_learned_potentials": {"cell_angstrom": [10.5, 10.5, 29.0], "elements": "Si Si O O O O Si Si O Si Si Si O O Si O O O O O Si Si Si O Si Si O O Si Si O Si O O O O O Si Si O O O O O O O O O O O Si O Si O O O Si O O O Si O O O O O O O O Si Si O O O O O O O O Hf Hf O Hf Hf O O Hf O O Hf Hf O O O Hf O O O O O O O Hf O O Hf Hf Hf Hf O O Hf Hf O O O Hf Hf O O O O O O Hf O O Hf Hf O O O O Hf O O Hf O O O Hf O Hf O O O O O Lu O O O Al Al O Al O O Al Lu Al O O Al", "tags": "01010001011101111101010101100000111011110001101110110101101000011001101012222211222222211221121212121111111222211221222111212212121221111122111111111111111111111111", "positions_angstrom": [[0.085, 1.847, 6.433], [1.015, 8.132, 9.483], [5.733, 1.923, 9.095], [1.342, 2.395, 11.376], [9.48, 2.924, 5.802], [9.494, 8.159, 6.373], [8.336, 3.964, 6.429], [10.309, 4.782, 15.803], [6.788, 7.422, 6.143], [2.963, 2.576, 11.486], [6.97, 1.735, 10.135], [0.437, 9.285, 12.22], [6.843, 3.628, 5.854], [0.922, 3.631, 15.803], [4.595, 6.631, 11.127], [3.17, 3.809, 12.554], [5.591, 5.396, 10.762], [9.35, 4.611, 17.131], [8.656, 5.58, 6.324], [7.227, 9.411, 13.066], [0.212, 9.227, 6.724], [0.148, 3.484, 11.516], [4.4, 2.756, 8.7], [9.434, 3.088, 12.526], [8.275, 7.118, 6.805], [8.646, 7.122, 9.914], [1.293, 8.95, 10.846], [4.267, 8.167, 5.362], [3.259, 9.254, 6.112], [3.869, 7.798, 8.48], [1.657, 8.867, 6.0], [5.261, 3.991, 6.115], [4.388, 2.997, 15.56], [8.165, 5.654, 10.387], [7.356, 6.059, 15.686], [4.216, 2.88, 5.49], [3.05, 6.086, 11.184], [4.426, 1.388, 15.651], [7.034, 4.795, 11.15], [3.583, 3.077, 10.058], [1.594, 2.156, 5.884], [10.28, 0.24, 6.237], [2.362, 7.375, 8.908], [4.674, 7.74, 9.916], [1.308, 10.333, 13.06], [8.092, 7.309, 8.425], [8.398, 1.528, 9.403], [0.283, 7.938, 13.103], [7.023, 3.188, 10.887], [3.715, 9.208, 7.682], [8.456, 3.943, 13.502], [7.931, 8.3, 10.765], [5.203, 6.975, 6.041], [7.439, 4.938, 12.715], [8.313, 3.641, 8.009], [9.515, 9.999, 11.814], [7.933, 9.673, 11.659], [0.012, 2.103, 8.034], [10.274, 7.128, 9.83], [4.516, 6.73, 7.48], [3.172, 1.799, 6.161], [5.078, 5.465, 5.415], [3.427, 1.845, 7.772], [0.836, 4.878, 12.028], [9.984, 3.632, 10.058], [3.462, 0.288, 5.604], [4.916, 3.97, 7.727], [3.635, 1.282, 12.114], [6.972, 0.392, 11.049], [9.313, 2.744, 8.903], [2.381, 5.235, 12.374], [0.502, 9.185, 8.342], [5.819, 4.721, 17.835], [4.32, 4.284, 21.826], [1.844, 2.529, 23.583], [4.653, 6.034, 23.637], [9.902, 2.527, 23.638], [1.844, 6.031, 23.584], [2.988, 2.463, 20.0], [9.549, 4.573, 19.033], [3.21, 9.531, 22.11], [7.093, 9.532, 23.582], [5.798, 7.78, 23.212], [0.546, 4.276, 23.213], [4.32, 0.782, 21.826], [1.792, 7.782, 21.625], [0.545, 7.778, 23.212], [5.994, 7.669, 17.804], [9.334, 8.371, 15.379], [0.548, 0.777, 23.213], [8.461, 9.53, 22.11], [4.303, 0.64, 17.093], [3.03, 4.74, 17.745], [9.572, 0.778, 21.825], [0.828, 1.015, 19.605], [7.043, 7.777, 21.625], [8.811, 0.779, 14.809], [1.844, 9.529, 23.583], [0.425, 9.224, 19.289], [7.094, 6.033, 23.585], [5.933, 10.349, 19.048], [9.472, 0.799, 18.943], [6.314, 4.168, 19.674], [5.781, 0.804, 14.829], [8.189, 5.826, 19.95], [1.885, 7.897, 19.51], [4.456, 6.332, 18.058], [3.209, 6.033, 22.111], [5.795, 0.78, 23.213], [4.652, 9.53, 23.637], [7.09, 2.529, 23.582], [2.417, 9.818, 16.582], [7.496, 7.821, 16.268], [9.903, 6.028, 23.635], [1.793, 4.28, 21.627], [5.599, 6.13, 19.833], [8.459, 2.527, 22.111], [8.46, 6.028, 22.11], [4.65, 2.534, 23.638], [7.033, 2.135, 16.901], [0.457, 3.066, 19.343], [8.192, 9.306, 20.031], [9.57, 4.276, 21.826], [5.581, 2.336, 19.392], [3.21, 2.532, 22.11], [7.042, 0.78, 21.626], [8.097, 3.071, 19.587], [5.795, 4.282, 23.214], [2.116, 4.321, 19.441], [7.04, 4.282, 21.627], [3.16, 9.512, 20.046], [1.793, 0.782, 21.625], [9.571, 7.779, 21.823], [7.127, 7.589, 19.486], [5.766, 8.438, 15.198], [3.081, 6.14, 19.931], [4.198, 0.758, 19.185], [2.942, 8.032, 17.804], [4.321, 7.782, 21.824], [9.902, 9.528, 23.637], [7.38, 1.171, 18.609], [0.628, 5.796, 19.296], [4.029, 7.465, 14.375], [2.174, 0.623, 18.275], [2.641, 5.922, 13.828], [3.072, 0.696, 15.002], [8.23, 10.062, 17.206], [7.384, 3.108, 14.413], [2.761, 4.511, 15.593], [0.544, 10.065, 16.473], [0.627, 6.194, 15.758], [4.432, 6.045, 15.875], [0.463, 7.681, 14.817], [2.961, 0.154, 13.245], [9.399, 4.774, 14.478], [9.26, 9.396, 18.614], [2.246, 8.332, 15.153], [4.167, 9.396, 13.435], [5.819, 9.692, 13.95], [6.212, 4.379, 15.84], [7.412, 1.581, 15.267], [4.927, 7.039, 12.651], [8.614, 7.72, 18.082], [9.432, 10.093, 15.827]]}, "structure_after_r2SCAN": {"cell_angstrom": [10.5, 10.5, 29.0], "elements": "Si Si O O O O Si Si O Si Si Si O O Si O O O O O Si Si Si O Si Si O O Si Si O Si O O O O O Si Si O O O O O O O O O O O Si O Si O O O Si O O O Si O O O O O O O O Si Si O O O O O O O O Hf Hf O Hf Hf O O Hf O O Hf Hf O O O Hf O O O O O O O Hf O O Hf Hf Hf Hf O O Hf Hf O O O Hf Hf O O O O O O Hf O O Hf Hf O O O O Hf O O Hf O O O Hf O Hf O O O O O Lu O O O Al Al O Al O O Al Lu Al O O Al", "tags": "01010001011101111101010101100000111011110001101110110101101000011001101012222211222222211221121212121111111222211221222111212212121221111122111111111111111111111111", "positions_angstrom": [[0.085, 1.847, 6.433], [1.029, 8.145, 9.477], [5.733, 1.923, 9.095], [1.387, 2.495, 11.408], [9.48, 2.924, 5.802], [9.494, 8.159, 6.373], [8.336, 3.964, 6.429], [10.371, 4.97, 15.788], [6.788, 7.422, 6.143], [3.006, 2.696, 11.488], [6.966, 1.761, 10.146], [0.493, 9.354, 12.19], [6.843, 3.628, 5.854], [0.968, 3.798, 15.794], [4.638, 6.705, 11.118], [3.209, 3.934, 12.558], [5.611, 5.448, 10.79], [9.402, 4.798, 17.109], [8.656, 5.58, 6.324], [7.3, 9.463, 13.087], [0.212, 9.227, 6.724], [0.185, 3.576, 11.502], [4.4, 2.756, 8.7], [9.496, 3.226, 12.56], [8.275, 7.118, 6.805], [8.663, 7.14, 9.908], [1.334, 8.978, 10.828], [4.267, 8.167, 5.362], [3.259, 9.254, 6.112], [3.869, 7.798, 8.48], [1.657, 8.867, 6.0], [5.261, 3.991, 6.115], [4.449, 3.169, 15.537], [8.193, 5.669, 10.386], [7.438, 6.268, 15.7], [4.216, 2.88, 5.49], [3.09, 6.19, 11.184], [4.496, 1.56, 15.609], [7.052, 4.831, 11.15], [3.607, 3.159, 10.05], [1.594, 2.156, 5.884], [10.28, 0.24, 6.237], [2.362, 7.375, 8.908], [4.704, 7.791, 9.898], [1.374, 10.417, 13.01], [8.092, 7.309, 8.425], [8.396, 1.544, 9.426], [0.35, 8.03, 13.11], [7.016, 3.22, 10.905], [3.715, 9.208, 7.682], [8.538, 4.114, 13.514], [7.964, 8.324, 10.777], [5.203, 6.975, 6.041], [7.46, 5.023, 12.715], [8.313, 3.641, 8.009], [9.56, 10.049, 11.792], [7.979, 9.708, 11.656], [0.012, 2.103, 8.034], [10.288, 7.148, 9.844], [4.516, 6.73, 7.48], [3.172, 1.799, 6.161], [5.078, 5.465, 5.415], [3.427, 1.845, 7.772], [0.876, 4.985, 11.982], [9.994, 3.641, 10.054], [3.462, 0.288, 5.604], [4.916, 3.97, 7.727], [3.705, 1.416, 12.116], [6.987, 0.418, 11.071], [9.313, 2.744, 8.903], [2.408, 5.352, 12.366], [0.502, 9.185, 8.342], [5.92, 4.933, 17.814], [4.34, 4.508, 21.816], [1.864, 2.753, 23.573], [4.673, 6.258, 23.627], [9.922, 2.75, 23.628], [1.864, 6.255, 23.574], [3.006, 2.683, 19.994], [9.59, 4.779, 19.012], [3.23, 9.755, 22.1], [7.112, 9.756, 23.572], [5.818, 8.004, 23.202], [0.566, 4.5, 23.203], [4.34, 1.006, 21.816], [1.812, 8.005, 21.615], [0.565, 8.001, 23.202], [6.053, 7.864, 17.778], [9.44, 8.552, 15.411], [0.568, 1.001, 23.203], [8.481, 9.754, 22.1], [4.362, 0.848, 17.063], [3.106, 4.924, 17.746], [9.592, 1.002, 21.815], [0.892, 1.236, 19.579], [7.063, 8.001, 21.615], [8.831, 0.909, 14.778], [1.864, 9.753, 23.573], [0.48, 9.43, 19.29], [7.114, 6.256, 23.575], [5.962, 10.547, 19.031], [9.539, 1.006, 18.939], [6.365, 4.376, 19.654], [5.855, 0.982, 14.81], [8.223, 6.033, 19.94], [1.952, 8.117, 19.497], [4.512, 6.541, 18.037], [3.229, 6.257, 22.101], [5.815, 1.004, 23.203], [4.672, 9.754, 23.627], [7.11, 2.753, 23.572], [2.487, 10.025, 16.548], [7.554, 8.037, 16.239], [9.923, 6.252, 23.625], [1.812, 4.504, 21.617], [5.628, 6.336, 19.815], [8.479, 2.751, 22.101], [8.48, 6.252, 22.1], [4.67, 2.757, 23.628], [7.088, 2.302, 16.925], [0.498, 3.284, 19.313], [8.225, 9.547, 20.018], [9.59, 4.5, 21.816], [5.61, 2.553, 19.398], [3.23, 2.756, 22.1], [7.062, 1.003, 21.616], [8.146, 3.268, 19.602], [5.815, 4.505, 23.204], [2.153, 4.538, 19.426], [7.06, 4.506, 21.617], [3.203, 9.73, 20.045], [1.813, 1.006, 21.616], [9.591, 8.003, 21.813], [7.17, 7.813, 19.463], [5.805, 8.618, 15.195], [3.111, 6.356, 19.927], [4.247, 0.98, 19.159], [3.02, 8.237, 17.802], [4.341, 8.006, 21.814], [9.922, 9.752, 23.627], [7.444, 1.348, 18.624], [0.658, 5.99, 19.282], [4.08, 7.625, 14.336], [2.236, 0.822, 18.256], [2.669, 6.072, 13.811], [3.152, 0.858, 14.954], [8.307, 10.262, 17.206], [7.51, 3.303, 14.493], [2.816, 4.676, 15.583], [0.626, 10.302, 16.452], [0.713, 6.365, 15.788], [4.493, 6.21, 15.852], [0.543, 7.838, 14.821], [3.013, 0.279, 13.209], [9.49, 5.006, 14.439], [9.325, 9.605, 18.617], [2.306, 8.508, 15.154], [4.241, 9.543, 13.409], [5.89, 9.853, 13.931], [6.259, 4.597, 15.807], [7.483, 1.756, 15.295], [4.973, 7.16, 12.635], [8.663, 7.93, 18.095], [9.516, 10.284, 15.817]]}, "run_times": ["melt and quench of 2 cells with the learned potential PET-MAD, 64 runs (164 atoms): 2,126 to 6,002 s each on 4 vCPUs (AMD EPYC, Intel Xeon).", "r²SCAN relaxation, 128 runs (164 atoms): 113 to 1,000 s each on 16 vCPUs (AMD EPYC, Intel Xeon).", "HSE06 single point, 4 runs (164 atoms): 379 to 558 s each on 16 vCPUs (AMD EPYC)."]}